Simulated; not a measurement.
{"formula": "BaMn3Ge2", "space_group": "P6_3/mmc", "property": "optical response and colour of a metal", "method": {"name": "r²SCAN", "program": "dft", "known_error": "In our tests on 21 metals, its reflectance near 633 nm missed the measured one by 4 percentage points in the median, but by 19 to 28 in copper, TiN and AuAl₂, and in an earlier test by 38 in VN."}, "notes": ["The spectrum is that of independent particles, without local fields or spin–orbit coupling. The free electrons' damping isn't calculated, but taken as 0.1 eV. The transitions between bands are smeared by 0.1 eV, and their lifetimes, which would smooth peaks and dips, are left out.", "A reflectance is a flat surface's at normal incidence, and the colour is that of its mirror reflection in daylight. They and ε are means over polarisations. The film is free-standing and has that mean ε, and the sunlight is AM1.5G. The sphere is far smaller than the wavelength, and a value for a range is a mean over photon energy. The dip is the lowest clear local minimum from 390 to 750 nm, and its place is only rough.", "These are the figures of the magnetic order that is given, and can change much with that order. The plasma energy and colour can be far off if the moments are false.", "The lowest plasmon is taken as the first energy at which ε₁ rises through zero with an ε₂ under 2, or under 5 if that zero is sharp. The strongest peak of energy loss can lie far higher. Over 8 eV ε₁ often grazes zero, so the plasmon can be many eV wide, and another zero could have counted. Its energy hasn't been tested against measurement.", "The remaining notes are on the crystal's structure and ground state.", "r²SCAN can give a metal moments that are too large, or that the real one lacks, and can choose the wrong order.", "r²SCAN's large moments on Mn made several metals' volumes over 5% too large in our tests."], "caution": "The crystal's structure or ground state is in some doubt; see the notes after the results.", "structure": {"cell": {"a": 4.349, "c": 15.722}, "sites": [["Ba", "2b", 0, 0, 0.25], ["Mn", "2a", 0, 0, 0], ["Mn", "4f", "1/3", "2/3", 0.0651], ["Ge", "4f", "1/3", "2/3", 0.6032]], "relaxed_in": "r²SCAN", "starting_structure": "a guess, made by putting other elements into a known structure and scaling its cell"}, "values": {"unscreened_plasma_energy_of_free_electrons_eV": 2.85, "polarisation_of_plasmon_and_onset": "none, as they are those of the mean ε", "lowest_plasmon_eV": 12.69, "interband_onset_eV": null, "reflectance_percent": {"450 nm": 36, "550 nm": 40, "633 nm": 37, "650 nm": 38}, "permittivity_at_633_nm": {"ε1": 3.9, "ε2": 11}, "dip_in_reflectance": {"wavelength_nm": 430, "reflectance_percent": 33}, "interband_ε2": {"0.5 eV": 24, "0.75 eV": 17, "1 eV": 14, "1.25 eV": 18, "1.5 eV": 16, "2 eV": 10, "3 eV": 9.3, "5 eV": 8.5}, "colour_CIELAB": {"L*": 69, "a*": -5, "b*": 3, "C*": 6}, "sunlight_absorbed_by_an_opaque_piece_percent": 56, "daylight_through_a_10_nm_film_percent": 37, "width_of_hyperbolic_range_eV": 0.0, "absorption_of_a_small_sphere_in_water_um2_per_um3": {"400 to 700 nm": 16, "700 to 1350 nm": 7.1}, "mean_interband_ε2_from_800_to_2500_nm": 18}, "ground_state": {"method": "r²SCAN", "program": "dft", "energy_above_hull_meV_per_atom": 38, "magnetic_order": "ferrimagnetic", "kind_of_order_is_decided_in_this_method": false}, "notes_on_the_results": {"notes": ["The free electrons' plasma energy is 2.85 eV (2.8 across c and 2.9 along c). The mean ε₁ first rises through zero at 0.80 eV, but with an ε₂ of 16 that is too damped to count as a plasmon. The lowest zero that is sharp, or has little loss, is the plasmon at 12.69 eV.", "Up to 8 eV, the mean ε₂ of the transitions between bands has local peaks of 26 at 0.6 eV, 18 at 1.2 eV and 11 at 3.5 eV. It is already over 1 at 0.3 eV, the lowest energy that is looked at, so no onset is given. A clear window, in which it stays under 1 just above the plasmon, is looked for only where the plasmon lies under 5 eV.", "At 633 nm, by axis, ε is 4.1 + 13i across c and 3.5 + 6.2i along c. Depending on the polarisation, it reflects 42% across c and 28% along c, a contrast of 14 points.", "Between 0.5 and 5 eV, a small sphere of it in water absorbs with its most prominent peak at 2.76 eV, where its cross-section for each volume is 23 μm² per μm³ and ε is 2.3 + 8.8i for the polarisation that absorbs most. By 5 eV that cross-section has risen further, to 56. The sphere's plasmon needs ε₁ near −3.5 and a small ε₂.", "From 4.34 eV to 4.97 eV, ε₁ is negative for one polarisation and positive for another, and that is the widest of several such stretches. But to count as hyperbolic it has to be larger in size than ε₂ in both, and no such range is 0.05 eV wide. Within that stretch it comes nearest at 4.64 eV, where ε is −1.5 + 8.7i across c and 2.5 + 12i along c.", "The remaining notes are on the crystal's structure and ground state.", "The magnetic order is undecided, since the lowest states are too close to rank with confidence."]}, "run_times": {"this_property": ["r²SCAN single point with independent-particle optics (12 atoms, 576 k-points, 202 bands, k·p interpolation between the k-points, spin-polarised): 1.9 min on 16 vCPUs (AMD EPYC)."]}}